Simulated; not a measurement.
{"formula": "Cs3KSe2", "space_group": "P-4m2", "property": "refractive index and optical absorption", "method": {"name": "r²SCAN+rVV10 by independent particles, moved to HSE06's gap, without excitons, local fields, phonons or spin–orbit coupling", "program": "dft", "known_error": "In our tests on 54 crystals with direct gaps over 1.2 eV, it missed the refractive index measured below the gap by 3% on average, while Abbe numbers were about a quarter too high, and absorption near the edge was often only half the measured."}, "notes": ["The onsets share the error of HSE06's gap. In our tests on 150 semiconductors to which it gave 1 to 4 eV, HSE06 missed the measured gap by 0.3 eV on average, and was up to about 1 eV too narrow in ionic ones.", "The remaining notes are on the crystal's structure and ground state.", "The gap in r²SCAN+rVV10 is typically 20 to 30% too narrow, by our tests."], "structure": {"cell": {"a": 5.802, "c": 8.196}, "sites": [["Cs", "1a", 0, 0, 0], ["Cs", "1b", 0.5, 0.5, 0], ["Cs", "1c", 0.5, 0.5, 0.5], ["K", "1d", 0, 0, 0.5], ["Se", "2g", 0, 0.5, 0.261]], "relaxed_in": "r²SCAN+rVV10", "starting_structure": "a calculated one from the Open Quantum Materials Database"}, "values": {"refractive_index_at_long_wavelengths": 1.88, "electronic_permittivity": 3.52, "refractive_index_at_589_nm": 1.98, "refractive_index_at_589_nm_by_polarisation": {"across c": 1.97, "along c": 1.98}, "birefringence_at_long_wavelengths": 0.001, "birefringence_at_589_nm": 0.002, "abbe_number": null, "onset_of_direct_absorption_at_1_per_μm_eV": 3.22, "onset_above_band_gap_eV": 0.64, "onset_of_direct_absorption_at_10_per_μm_eV": 3.62, "direct_absorption_at_589_nm_per_μm": 0, "efficiency_of_an_ideal_solar_cell_0.5_μm_thick_by_direct_absorption_percent": 2.1}, "ground_state": {"method": "r²SCAN+rVV10", "program": "dft", "energy_above_hull_meV_per_atom": 54, "magnetic_order": "none"}, "notes_on_the_results": {"notes": ["Every transition is moved up by 0.61 eV, which makes the least direct gap 2.70 eV, as in HSE06. The band gap in HSE06 is 2.58 eV, and without phonons nothing is absorbed between the two.", "The transition across r²SCAN+rVV10's least direct gap, at Γ, is forbidden or nearly so: its Kane energy 2|p|²/m is under 0.01 eV. The first transition at that point whose mean Kane energy is 1 eV or more lies 0.52 eV higher.", "Direct absorption that is under 1 per μm, but can still matter in a thick piece, begins at the least direct gap of 2.70 eV.", "The polarisations' onsets lie close together: their spread, from where one reaches 1 per μm to where all do, is 0.01 eV.", "Up to 10 eV, the mean ε₂, smoothed by 0.1 eV, has peaks of 5.9 at 4.2 eV, 5.0 at 5.4 eV and 3.4 at 7.7 eV.", "The mean index rises by 0.0914 from 656 to 486 nm, for an Abbe number of 10.7, which doesn't count, since the crystal absorbs at or near those wavelengths.", "Sunlight (AM1.5G) offers 5.3 mA/cm² above the band gap of 2.58 eV, of which a film 500 nm thick on a mirror, with no reflection at its front, absorbs 1.0 by direct transitions. With only the radiative loss of a perfect absorber with that gap, a film's efficiency would be 2.1%."]}, "run_times": {"this_property": ["HSE06 single point (6 atoms, 32 k-points): 8 s on 16 vCPUs (Intel Xeon).", "r²SCAN+rVV10 single point with independent-particle optics (6 atoms, 64 k-points, 80 bands, k·p interpolation between the k-points): 31 s on 4 vCPUs (Intel Xeon).", "r²SCAN+rVV10 single point with independent-particle optics (6 atoms, 64 k-points, 1 k-point for the optics, 15 empty bands): 14 s on 4 vCPUs (Intel Xeon).", "Together these used 5.1 vCPU-minutes."]}}